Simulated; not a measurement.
{"material": "amorphous SiO₂/largely crystalline HfO₂ with an oxide layer of Po", "family": "dipole layers between amorphous silica and largely crystalline hafnia", "design": {"dopant": "Po", "codopant": null, "share": 50}, "added_cations_1e14_per_cm2": {"Po": 7.26}, "method": "Learned potentials made this structure. NEP89 quenched the two films, and PET-MAD relaxed them, and then, with every mass set to 25 u, melted the middle of the stack at 5000 K, held it at 3200 K for 4.5 ps, cooled it to 1400 K in 9 ps and then to 100 K, and relaxed it. r²SCAN at 500 eV (PAW, Γ point, dipole correction) then relaxed it for up to 12 steps, towards 0.12 eV/Å. Atoms tagged 0 stayed where the potentials put them, and those tagged 2 moved as one body. The undoped stacks' and crystalline oxides' values were calculated beforehand in the DFT code, with the same PAW files. A threshold shift is the vacuum step of a blank, which is the same stack with a layer of HfO₂, less this stack's.", "check_against_measurements": "This method missed its check: for six elements, differences between mean shifts were 0.32 V off, where 0.25 was allowed and predicting no change gives 0.44. That supports a large change's direction, and not its size. The other quantities are unchecked. No measured shift was compared for Po.", "limits": "There is no silicon channel, gate metal or fixed charge, and the layer was put at the interface by hand. The potentials have no explicit long-range electrostatics. PET-MAD's energies favour large dipoles more than r²SCAN's do, so it probably exaggerates differences between layers. The slab's free faces can set its gap. The melt's height is fixed by an assumed volume for each oxide, which the added thickness mostly repeats.", "note": "This is one small glass. Its step scatters from glass to glass by 0.6 to 1.2 V, depending on the layer, so only the mean of many is a prediction. A state's shares are as the DFT code divides it among the atoms, and another division would give other shares.", "zero_of_the_shifts": "The blank only adds HfO₂ to HfO₂, which should shift nothing, yet its vacuum step lies 0.26 ± 0.05 V from that of the stack with no layer, for an unknown cause. So the zero of these shifts is unsure by about that much, and those from the blank were mostly more negative than the measured ones.", "threshold_shift_of_all_cells_V": {"mean": -0.785, "standard_error": 0.059, "cells": 126, "mean_from_the_stack_with_no_layer": -0.517}, "r2SCAN": {"vacuum_step_hafnia_less_silica_eV": -0.128, "slab_gap_eV": 2.782, "highest_filled_state_shares": {"O": 0.87, "Si": 0.01, "Hf": 0.03, "Po": 0.1}, "lowest_empty_state_shares": {"O": 0.48, "Si": 0.04, "Hf": 0.0, "Po": 0.48}, "threshold_shift_V": -1.49, "largest_force_left_eV_per_angstrom": 0.054, "dopants": {"Po": {"effective_coordination_number": 3.62, "oxygen_bond_angstrom": 2.07, "share_of_its_oxygens_on_Si": 0.48, "share_of_its_oxygens_on_Hf": 0.44}}, "Si_O_Si_bridges": 40, "oxygens_on_one_Si": 16, "O_O_bonds": 0}, "structure_from_the_learned_potentials": {"cell_angstrom": [10.5, 10.5, 29.0], "elements": "O O O O Si O Si O O O O O Si O O Si Si Si O Si Si O O O Si O Si O O Si O O O Si O O O O O Si Si O O Si O O O O O Si Si O O O O O O Si Si O Si O O O Si Si O O Si O O Si O O Hf Hf O O O O O O O O O Hf Hf O Hf O Hf Hf Hf Hf O O Hf O Hf O O O O O O O O Hf Hf O Hf Hf Hf O O O Hf O O O O O O Hf O Hf O O O O O O Hf Hf O O O Hf O O O O Hf Hf O Po O Po O O Po O Po O O O O O O Po O O O Po Po O O Po", "tags": "101100001101111010111001000011101101111100010001011101000000111001010010112112121122211212111222212212111212222211222221211211111212212111122212111111111111111111111111", "positions_angstrom": [[1.137, 8.167, 12.119], [8.443, 6.073, 7.55], [9.454, 6.577, 12.722], [5.502, 7.201, 12.086], [9.724, 2.888, 8.031], [2.887, 0.908, 7.735], [4.263, 3.494, 6.703], [10.034, 6.24, 5.54], [0.891, 9.252, 9.778], [4.804, 1.43, 12.472], [4.219, 4.968, 6.036], [9.571, 6.272, 10.0], [3.233, 1.867, 9.045], [4.245, 5.537, 10.33], [0.874, 5.864, 17.047], [7.697, 0.242, 5.561], [1.311, 2.823, 11.489], [8.454, 5.959, 5.916], [2.397, 1.726, 16.797], [2.587, 4.713, 13.476], [4.964, 5.729, 11.824], [3.634, 6.554, 7.898], [2.22, 6.694, 5.734], [0.332, 4.07, 11.079], [1.938, 1.7, 6.649], [7.77, 4.581, 5.326], [6.352, 8.117, 5.82], [4.83, 7.526, 5.676], [5.278, 10.158, 14.64], [8.256, 0.934, 10.185], [7.056, 7.013, 9.807], [3.028, 2.708, 5.947], [8.92, 8.74, 8.663], [8.153, 6.046, 9.156], [8.655, 2.882, 6.844], [9.193, 1.784, 9.143], [3.017, 7.809, 10.196], [7.885, 7.125, 16.04], [2.068, 2.302, 10.094], [0.225, 5.13, 9.869], [7.491, 9.409, 8.204], [9.236, 10.458, 5.117], [0.541, 7.594, 7.634], [4.399, 0.316, 11.373], [6.641, 9.567, 5.088], [3.904, 3.24, 8.296], [10.012, 4.357, 8.666], [9.006, 0.022, 11.251], [6.643, 8.289, 7.403], [3.144, 6.394, 9.439], [6.902, 7.275, 14.792], [5.485, 9.644, 11.461], [7.672, 0.173, 7.195], [2.896, 10.109, 11.408], [0.144, 10.117, 7.402], [0.609, 8.67, 5.233], [5.844, 3.1, 6.532], [0.024, 8.908, 8.482], [0.727, 7.261, 6.034], [7.322, 1.73, 5.008], [0.451, 7.045, 13.147], [2.419, 3.397, 12.513], [1.71, 5.649, 9.51], [1.306, 0.767, 5.477], [0.179, 10.134, 5.772], [1.986, 8.838, 10.917], [0.671, 2.4, 7.45], [1.422, 5.747, 13.058], [3.73, 6.478, 6.3], [7.495, 7.1, 5.274], [4.412, 1.15, 9.913], [7.357, 3.101, 5.915], [7.999, 0.848, 13.671], [3.257, 8.898, 16.488], [7.332, 7.183, 23.563], [0.888, 3.603, 19.789], [10.158, 0.469, 18.363], [8.48, 1.933, 23.991], [4.828, 1.866, 20.33], [8.806, 3.685, 22.178], [10.097, 2.005, 20.361], [7.56, 4.48, 9.288], [3.23, 5.43, 23.989], [0.833, 3.68, 21.986], [0.794, 8.933, 23.944], [0.934, 0.37, 19.923], [8.68, 2.027, 18.524], [8.482, 8.931, 23.992], [6.029, 3.792, 19.856], [6.081, 3.685, 21.979], [6.084, 1.348, 14.046], [3.825, 8.738, 18.48], [0.594, 7.16, 19.741], [7.333, 3.683, 23.565], [3.236, 8.937, 23.988], [6.04, 8.935, 23.933], [4.672, 8.935, 22.458], [2.289, 3.85, 18.287], [9.924, 8.934, 22.469], [3.235, 1.934, 23.987], [0.021, 5.36, 20.358], [3.552, 3.683, 22.17], [2.683, 4.428, 15.046], [9.593, 5.065, 15.219], [2.169, 2.005, 20.029], [3.556, 7.184, 22.178], [4.855, 0.178, 18.305], [4.672, 1.935, 22.458], [7.336, 0.182, 23.565], [0.791, 1.935, 23.946], [9.923, 1.934, 22.47], [2.085, 3.682, 23.568], [6.217, 0.155, 19.763], [5.221, 7.366, 18.222], [8.805, 7.186, 22.173], [6.035, 5.434, 23.935], [2.085, 7.183, 23.569], [6.082, 7.182, 21.977], [0.834, 7.186, 21.984], [4.878, 5.416, 20.414], [3.555, 0.186, 22.171], [2.392, 10.316, 18.757], [0.355, 1.754, 12.198], [2.09, 0.183, 23.57], [7.338, 2.122, 19.968], [6.252, 6.996, 19.796], [2.359, 7.572, 19.173], [7.618, 0.288, 18.199], [7.4, 8.752, 19.684], [0.788, 5.438, 23.937], [5.376, 7.431, 15.263], [8.478, 5.436, 23.988], [4.669, 5.433, 22.46], [3.571, 1.802, 18.524], [6.039, 1.936, 23.932], [4.859, 8.992, 20.336], [5.028, 3.268, 18.152], [9.882, 7.034, 16.242], [10.302, 9.037, 20.229], [8.808, 0.183, 22.179], [0.834, 0.182, 21.989], [6.083, 0.183, 21.978], [8.979, 9.262, 18.381], [9.919, 5.437, 22.464], [6.128, 4.552, 11.78], [1.349, 0.055, 16.179], [3.982, 5.41, 13.032], [7.119, 8.376, 11.634], [9.721, 9.052, 16.542], [7.234, 5.294, 19.404], [9.887, 0.295, 13.322], [2.251, 10.278, 14.402], [8.568, 4.672, 13.556], [0.452, 7.671, 14.619], [9.661, 7.299, 18.36], [7.08, 3.261, 14.419], [10.192, 3.386, 18.21], [7.627, 3.052, 17.202], [7.342, 2.076, 10.954], [6.057, 3.845, 16.254], [6.969, 5.833, 13.979], [7.376, 8.427, 13.713], [5.212, 2.138, 15.669], [3.88, 8.738, 14.578], [1.158, 3.943, 16.517], [7.16, 10.339, 9.516], [10.497, 1.262, 15.091], [6.074, 3.414, 10.107]]}, "structure_after_r2SCAN": {"cell_angstrom": [10.5, 10.5, 29.0], "elements": "O O O O Si O Si O O O O O Si O O Si Si Si O Si Si O O O Si O Si O O Si O O O Si O O O O O Si Si O O Si O O O O O Si Si O O O O O O Si Si O Si O O O Si Si O O Si O O Si O O Hf Hf O O O O O O O O O Hf Hf O Hf O Hf Hf Hf Hf O O Hf O Hf O O O O O O O O Hf Hf O Hf Hf Hf O O O Hf O O O O O O Hf O Hf O O O O O O Hf Hf O O O Hf O O O O Hf Hf O Po O Po O O Po O Po O O O O O O Po O O O Po Po O O Po", "tags": "101100001101111010111001000011101101111100010001011101000000111001010010112112121122211212111222212212111212222211222221211211111212212111122212111111111111111111111111", "positions_angstrom": [[1.247, 8.288, 12.122], [8.443, 6.073, 7.55], [9.434, 6.875, 12.673], [5.466, 7.367, 11.988], [9.724, 2.888, 8.031], [2.887, 0.908, 7.735], [4.263, 3.494, 6.703], [10.034, 6.24, 5.54], [0.902, 9.293, 9.765], [4.815, 1.744, 12.272], [4.219, 4.968, 6.036], [9.531, 6.259, 10.003], [3.24, 1.878, 9.037], [4.24, 5.6, 10.305], [0.851, 6.232, 17.012], [7.697, 0.242, 5.561], [1.311, 2.863, 11.51], [8.454, 5.959, 5.916], [2.334, 2.095, 16.727], [2.548, 4.864, 13.467], [4.959, 5.877, 11.789], [3.634, 6.554, 7.898], [2.22, 6.694, 5.734], [0.322, 4.092, 11.073], [1.938, 1.7, 6.649], [7.77, 4.581, 5.326], [6.352, 8.117, 5.82], [4.83, 7.526, 5.676], [5.155, 10.471, 14.457], [8.238, 0.95, 10.191], [7.066, 7.084, 9.782], [3.028, 2.708, 5.947], [8.924, 8.758, 8.671], [8.108, 6.062, 9.151], [8.655, 2.882, 6.844], [9.196, 1.775, 9.138], [3.039, 7.891, 10.135], [7.822, 7.468, 15.999], [2.138, 2.351, 10.136], [0.208, 5.151, 9.867], [7.491, 9.409, 8.204], [9.236, 10.458, 5.117], [0.541, 7.594, 7.634], [4.451, 0.463, 11.33], [6.641, 9.567, 5.088], [3.904, 3.24, 8.296], [10.012, 4.357, 8.666], [8.903, 0.014, 11.3], [6.643, 8.289, 7.403], [3.129, 6.444, 9.433], [6.837, 7.593, 14.751], [5.603, 9.891, 11.576], [7.672, 0.173, 7.195], [2.976, 10.19, 11.37], [0.144, 10.117, 7.402], [0.609, 8.67, 5.233], [5.844, 3.1, 6.532], [0.024, 8.908, 8.482], [0.727, 7.261, 6.034], [7.322, 1.73, 5.008], [0.45, 7.227, 13.126], [2.344, 3.496, 12.58], [1.686, 5.714, 9.526], [1.306, 0.767, 5.477], [0.179, 10.134, 5.772], [2.04, 8.932, 10.882], [0.671, 2.4, 7.45], [1.324, 5.85, 13.062], [3.73, 6.478, 6.3], [7.495, 7.1, 5.274], [4.461, 1.15, 9.81], [7.357, 3.101, 5.915], [7.979, 1.111, 13.661], [3.208, 9.284, 16.424], [7.238, 7.557, 23.474], [0.79, 3.966, 19.731], [10.101, 0.831, 18.238], [8.385, 2.308, 23.902], [4.734, 2.256, 20.227], [8.712, 4.059, 22.089], [9.994, 2.362, 20.256], [7.479, 4.507, 9.278], [3.135, 5.804, 23.899], [0.738, 4.055, 21.896], [0.699, 9.307, 23.854], [0.837, 0.737, 19.843], [8.612, 2.388, 18.421], [8.387, 9.306, 23.902], [5.934, 4.173, 19.775], [5.986, 4.06, 21.889], [6.06, 1.646, 13.936], [3.755, 9.099, 18.428], [0.499, 7.531, 19.68], [7.238, 4.058, 23.475], [3.141, 9.311, 23.898], [5.945, 9.309, 23.843], [4.577, 9.31, 22.369], [2.238, 4.233, 18.266], [9.829, 9.308, 22.38], [3.14, 2.308, 23.898], [-0.082, 5.725, 20.252], [3.457, 4.058, 22.081], [2.705, 4.662, 15.039], [9.511, 5.363, 15.21], [2.061, 2.362, 19.964], [3.461, 7.558, 22.089], [4.796, 0.549, 18.225], [4.577, 2.31, 22.368], [7.241, 0.556, 23.475], [0.696, 2.309, 23.857], [9.828, 2.309, 22.381], [1.99, 4.056, 23.479], [6.153, 0.525, 19.675], [5.129, 7.725, 18.13], [8.71, 7.561, 22.084], [5.94, 5.808, 23.846], [1.99, 7.558, 23.48], [5.987, 7.556, 21.887], [0.74, 7.56, 21.895], [4.794, 5.795, 20.312], [3.46, 0.56, 22.082], [2.327, 10.707, 18.683], [0.359, 1.731, 12.116], [1.995, 0.557, 23.48], [7.244, 2.503, 19.836], [6.165, 7.358, 19.711], [2.249, 7.977, 19.102], [7.56, 0.651, 18.106], [7.321, 9.124, 19.573], [0.693, 5.812, 23.847], [5.294, 7.742, 15.151], [8.383, 5.81, 23.898], [4.574, 5.807, 22.371], [3.486, 2.153, 18.483], [5.944, 2.31, 23.842], [4.78, 9.362, 20.24], [4.955, 3.639, 18.024], [9.83, 7.347, 16.206], [10.201, 9.417, 20.116], [8.713, 0.558, 22.089], [0.739, 0.557, 21.9], [5.988, 0.557, 21.889], [8.906, 9.624, 18.276], [9.824, 5.811, 22.374], [6.14, 4.71, 11.769], [1.32, 0.397, 16.158], [3.919, 5.558, 12.947], [7.133, 8.517, 11.618], [9.714, 9.389, 16.429], [7.143, 5.66, 19.297], [9.84, 0.45, 13.416], [2.13, 10.554, 14.328], [8.509, 4.962, 13.554], [0.476, 7.889, 14.583], [9.567, 7.659, 18.283], [7.036, 3.561, 14.296], [10.14, 3.734, 18.102], [7.569, 3.401, 17.06], [7.353, 2.145, 10.917], [5.957, 4.121, 16.173], [6.934, 6.142, 13.933], [7.354, 8.715, 13.655], [5.154, 2.415, 15.544], [3.768, 9.058, 14.52], [1.134, 4.306, 16.515], [7.142, 10.35, 9.499], [10.433, 1.563, 15.04], [6.045, 3.476, 10.192]]}, "run_times": ["melt and quench of 2 cells with the learned potential PET-MAD, 64 runs (168 atoms): 2,073 to 5,626 s each on 4 vCPUs (AMD EPYC, Intel Xeon).", "r²SCAN relaxation, 128 runs (168 atoms): 518 to 2,267 s each on 16 vCPUs (AMD EPYC, Intel Xeon).", "HSE06 single point, 4 runs (168 atoms): 678 to 897 s each on 16 vCPUs (AMD EPYC)."]}